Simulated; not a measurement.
{"formula": "Mg2SeS", "space_group": "I-42d", "property": "phonon spectrum", "method": {"name": "harmonic phonons by finite displacements in r²SCAN", "program": "The DFT code for the forces and phonopy 4.13 for the interpolation, with our own scripts for the force constants and sums", "known_error": "In our tests of r²SCAN on insulators without moments, the highest optical frequency at Γ, without any longitudinal shift, was typically 1.3% from the measured one (91 crystals) and the entropy at 298 K 1.2% (62), with nine in ten within about 6 and 4%, but one soft polar mode was 30% too low."}, "notes": ["The force constants are from frozen waves at 4 distinct wavevectors, on a superlattice that is at least 11 Å across.", "The LO–TO splitting is from Born charges and ε∞ found by perturbation theory with r²SCAN.", "The optical frequencies at Γ are without the shift of the longitudinal modes.", "The sums over the modes are given whether or not the crystal survives to each temperature, and leave out anharmonicity and thermal expansion.", "An instability between the calculated wavevectors could be missed, as could a weak one to a uniform strain.", "The Debye temperature is that of a Debye spectrum with the same mean frequency, and can lie far from the usual one, which rests on the sound waves.", "The dispersion's lines are in the reciprocal axes of the conventional cell, and run from Γ up to the wave that doubles the primitive cell. A point with * is interpolated, which is least sure for the lowest branches, and can make a real mode imaginary. At ζ = 0 the longitudinal modes have their shift for that direction.", "Wavevectors q are in the reciprocal axes of the conventional cell.", "The remaining notes are on the crystal's structure and ground state.", "The gap in r²SCAN is typically 20 to 30% too narrow, by our tests."], "values": {"has_imaginary_modes": false, "highest_frequency_cm-1": 399, "optical_frequencies_at_gamma_cm-1": [97, 97, 125, 137, 137, 139, 210, 210, 233, 268, 268, 277, 298, 298, 310, 310, 314, 332, 332, 333, 335], "highest_longitudinal_frequency_at_gamma_cm-1": 399, "frequencies_at_zone_boundary_cm-1": {"q = (1/2, 1/2, 0)": [64, 64, 68, 68, 81, 81, 129, 129, 182, 182, 225, 225, 272, 272, 289, 289, 305, 305, 328, 328, 331, 331, 345, 345], "q = (1/2, 0, 1/2)": [66, 78, 89, 94, 99, 107, 139, 143, 150, 174, 203, 216, 271, 275, 277, 285, 306, 308, 320, 322, 333, 333, 350, 375], "q = (0, 0, 1)": [73, 73, 78, 78, 97, 97, 117, 117, 154, 154, 221, 221, 267, 267, 288, 288, 311, 311, 327, 327, 333, 333, 379, 379]}, "dispersion_cm-1": {"(ζ, 0, 0)": {"ζ = 0": [0, 0, 0, 97, 97, 125, 137, 137, 139, 210, 211, 233, 268, 274, 277, 298, 298, 310, 314, 320, 332, 333, 335, 397], "ζ = 1/4*": [42, 46, 67, 98, 98, 115, 125, 137, 145, 206, 206, 226, 268, 273, 275, 295, 305, 312, 314, 323, 326, 331, 336, 392], "ζ = 1/2*": [69, 74, 77, 90, 114, 118, 128, 140, 145, 191, 192, 213, 270, 275, 278, 290, 304, 309, 316, 327, 330, 338, 345, 375], "ζ = 3/4*": [70, 74, 85, 94, 94, 108, 117, 126, 162, 166, 202, 216, 267, 271, 285, 288, 308, 313, 321, 327, 329, 351, 364, 366], "ζ = 1": [73, 73, 78, 78, 97, 97, 117, 117, 154, 154, 221, 221, 267, 267, 288, 288, 311, 311, 327, 327, 333, 333, 379, 379]}, "(ζ, ζ, 0)": {"ζ = 0": [0, 0, 0, 97, 97, 125, 137, 137, 139, 210, 211, 233, 268, 274, 277, 298, 298, 310, 314, 320, 332, 333, 335, 397], "ζ = 1/8*": [22, 36, 53, 95, 102, 119, 125, 139, 143, 207, 211, 230, 270, 271, 277, 297, 302, 312, 315, 320, 329, 333, 335, 393], "ζ = 1/4*": [41, 69, 82, 91, 97, 111, 116, 134, 143, 203, 216, 224, 269, 273, 278, 300, 305, 307, 315, 323, 326, 332, 337, 381], "ζ = 3/8*": [58, 69, 77, 84, 85, 93, 113, 142, 154, 199, 222, 223, 270, 274, 282, 295, 304, 306, 319, 328, 328, 332, 339, 361], "ζ = 1/2": [64, 64, 68, 68, 81, 81, 129, 129, 182, 182, 225, 225, 272, 272, 289, 289, 305, 305, 328, 328, 331, 331, 345, 345]}, "(0, 0, ζ)": {"ζ = 0": [0, 0, 0, 97, 97, 125, 137, 137, 139, 210, 210, 233, 268, 268, 293, 298, 298, 310, 310, 314, 332, 332, 335, 399], "ζ = 1/4*": [21, 21, 36, 96, 96, 122, 134, 134, 134, 212, 212, 226, 268, 268, 287, 298, 309, 310, 310, 312, 332, 332, 342, 398], "ζ = 1/2*": [42, 42, 70, 92, 92, 113, 125, 127, 127, 208, 216, 216, 268, 268, 284, 296, 310, 310, 318, 322, 330, 330, 355, 394], "ζ = 3/4*": [60, 60, 86, 86, 91, 104, 120, 120, 129, 183, 219, 219, 267, 267, 285, 292, 311, 311, 327, 328, 328, 331, 368, 387], "ζ = 1": [73, 73, 78, 78, 97, 97, 117, 117, 154, 154, 221, 221, 267, 267, 288, 288, 311, 311, 327, 327, 333, 333, 379, 379]}}, "density_of_states": {"bin_width_cm-1": 20, "percent_of_modes": [0, 1, 2, 7, 10, 6, 7, 3, 2, 3, 7, 2, 0, 10, 7, 11, 15, 5, 2, 1]}, "mean_frequency_cm-1": 220, "mean_frequency_by_element_cm-1": {"Mg": 254, "Se": 137, "S": 235}, "debye_temperature_of_the_mean_frequency_K": 422, "widest_gap_cm-1": 34, "branch_groups": [{"branches": 12, "range_cm-1": [0, 233], "kinetic_energy_percent": {"Se": 43, "Mg": 31, "S": 26}}, {"branches": 12, "range_cm-1": [267, 399], "kinetic_energy_percent": {"Mg": 69, "S": 24}}], "zero_point_energy_meV_per_atom": 40.9, "vibrational_free_energy_meV_per_atom": {"50 K": 40, "100 K": 38, "200 K": 22, "298 K": -3, "600 K": -120, "1000 K": -335}, "vibrational_entropy_J_per_K_mol_atoms": {"50 K": 2.8, "100 K": 8.8, "200 K": 20.1, "298 K": 28.5, "600 K": 45.0, "1000 K": 57.5}, "isochoric_heat_capacity_J_per_K_mol_atoms": {"50 K": 5.4, "100 K": 12.3, "200 K": 19.8, "298 K": 22.4, "600 K": 24.3, "1000 K": 24.7}, "isochoric_specific_heat_at_298_K_J_per_g_K": 0.56, "mean_on_site_force_constant_N_per_m": {"Mg": 105, "Se": 115, "S": 123}, "rms_displacement_along_one_axis_at_298_K_Å": {"Mg": 0.116, "Se": 0.109, "S": 0.107}, "rms_displacement_along_one_axis_at_0_K_Å": {"Mg": 0.06, "Se": 0.046, "S": 0.054}, "rms_displacement_by_axis_at_298_K_Å": {"Mg": {"c": 0.115, "perpendicular to c": 0.116}, "Se": {"c": 0.109, "perpendicular to c": 0.109}, "S": {"c": 0.105, "perpendicular to c": 0.107}}}, "structure": {"cell": {"a": 5.806, "c": 11.587}, "sites": [["Mg", "8d", 0.266, 0.25, 0.125], ["Se", "4a", 0, 0, 0], ["S", "4b", 0, 0, 0.5]], "relaxed_in": "r²SCAN", "starting_structure": "a calculated one from the Alexandria database"}, "ground_state": {"method": "r²SCAN", "program": "dft", "energy_above_hull_meV_per_atom": 22, "magnetic_order": "none"}, "notes_on_the_results": {"notes": ["The zone's boundary is listed only where a wave doubles the cell. The softest mode there has 69% of its kinetic energy on Se and 25% on Mg. Se moves furthest."]}, "run_times": {"this_property": ["r²SCAN single point, 31 runs: from 11 s (8 atoms, 4×4×4 k-mesh) to 36 s (16 atoms, 32 k-points) on 4 vCPUs (AMD EPYC), summing to 14 min.", "r²SCAN DFPT permittivity and Born charges with their ground state (8 atoms, 75 k-points, further k-points of its own for the field's response): 45 s on 4 vCPUs (AMD EPYC).", "phonopy, phonon spectrum and thermal properties from given force constants (8 atoms): 2 s on 4 vCPUs (Intel Xeon).", "phonopy, phonon density of states from given force constants (8 atoms): 2 s on 4 vCPUs (AMD EPYC).", "phonopy, phonon dispersion from given force constants (8 atoms): 2 s on 4 vCPUs (AMD EPYC).", "Together these used 60 vCPU-minutes."]}}